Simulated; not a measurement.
{"formula": "FrGdS2", "space_group": "R-3m", "property": "refractive index and optical absorption", "method": {"name": "r²SCAN+rVV10 by independent particles, moved to HSE06's gap, without excitons, local fields, phonons or spin–orbit coupling", "program": "dft", "known_error": "We have no test on magnets, and in our tests on 54 other crystals with direct gaps over 1.2 eV, it missed the refractive index measured below the gap by 3% on average."}, "notes": ["In a magnet one shift for all transitions is crude, and those within an ion's own shell, which colour many such crystals, are missing. r²SCAN+rVV10 misplaces the f levels of Gd, so the transitions from or to them are unreliable.", "Spin–orbit coupling, which is left out, narrows the band gap by an estimated 0.09 eV, and may move the onsets by as much.", "The onsets share the error of HSE06's gap. In our tests on 150 semiconductors to which it gave 1 to 4 eV, HSE06 missed the measured gap by 0.3 eV on average, and was up to about 1 eV too narrow in ionic ones.", "The remaining notes are on the crystal's structure and ground state.", "Nearly all the compounds of Fr from which the hull is built are copies of like elements' compounds, so a missing competing phase is likelier than usual.", "The gap in r²SCAN+rVV10 is typically 20 to 30% too narrow, by our tests.", "r²SCAN+rVV10 can choose the wrong magnetic order, or give one to a crystal that really has none."], "caution": "Some of these results are doubtful; see the notes after them.", "structure": {"cell": {"a": 4.12, "c": 24.533}, "sites": [["Fr", "3a", 0, 0, 0], ["Gd", "3b", 0, 0, 0.5], ["S", "6c", 0, 0, 0.2267]], "relaxed_in": "r²SCAN+rVV10", "starting_structure": "a guess, made by putting other elements into another crystal's structure, with its cell estimated from like compounds, by learned potentials and a fit to DFT's volumes"}, "values": {"refractive_index_at_long_wavelengths": 2.22, "electronic_permittivity": 4.94, "refractive_index_at_589_nm": 2.33, "refractive_index_at_589_nm_by_polarisation": {"across c": 2.36, "along c": 2.29}, "birefringence_at_long_wavelengths": 0.055, "birefringence_at_589_nm": 0.067, "abbe_number": 14, "onset_of_direct_absorption_at_1_per_μm_eV": 3.43, "onset_above_band_gap_eV": 0.4, "onset_of_direct_absorption_at_10_per_μm_eV": 3.61, "direct_absorption_at_589_nm_per_μm": 0, "efficiency_of_an_ideal_solar_cell_0.5_μm_thick_by_direct_absorption_percent": 1.8}, "ground_state": {"method": "r²SCAN+rVV10", "program": "dft", "energy_above_hull_meV_per_atom": 0, "magnetic_order": "antiferromagnetic"}, "notes_on_the_results": {"notes": ["Every transition is moved up by 0.57 eV, which makes the least direct gap 3.09 eV, as in HSE06. The band gap in HSE06 is 3.02 eV, and without phonons nothing is absorbed between the two.", "The transition across r²SCAN+rVV10's least direct gap is weak: its Kane energy 2|p|²/m is 0.16 eV, as a mean over polarisations (0.22 across c and 0.02 along c). That is summed over the 2 transitions within about 0.03 eV of the lowest. The first transition at that point whose mean Kane energy is 1 eV or more lies 0.33 eV higher.", "Direct absorption that is under 1 per μm, but can still matter in a thick piece, begins at the least direct gap of 3.09 eV.", "Some polarisation reaches 1 per μm at 3.36 eV, and at 3.46 eV all of them do, a spread of 0.11 eV. By axis, it is first reached at 3.43 eV across c and 3.42 eV along c.", "Up to 10 eV, the mean ε₂, smoothed by 0.1 eV, has peaks of 4.9 at 4.8 eV and 7.7 at 7.7 eV.", "Sunlight (AM1.5G) offers 1.7 mA/cm² above the band gap of 3.02 eV, of which a film 500 nm thick on a mirror, with no reflection at its front, absorbs 0.7 by direct transitions. With only the radiative loss of a perfect absorber with that gap, a film's efficiency would be 1.8%.", "The order of its spins splits polarisations that the given structure makes alike, so the spread of the onsets is unsure, and the birefringence may owe something to that order."]}, "run_times": {"this_property": ["HSE06 single point with band energies (8 atoms, 30 k-points, bands at 3 k-points, spin-polarised): 21 s on 16 vCPUs (AMD EPYC).", "r²SCAN+rVV10 single point with independent-particle optics, 2 runs (8 atoms, 196 k-points, spin-polarised): 38 s (1 k-point for the optics, 43 empty bands) and 6.7 min (67 empty bands, k·p interpolation between the k-points) on 16 vCPUs (Intel Xeon).", "Together these used 2.0 vCPU-hours."]}}